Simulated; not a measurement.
{"material": "amorphous SiO₂/largely crystalline HfO₂ with an oxide layer of 50% Lu and 50% Pa", "family": "dipole layers between amorphous silica and largely crystalline hafnia", "design": {"dopant": "Lu", "codopant": "Pa", "share": 50}, "added_cations_1e14_per_cm2": {"Lu": 3.63, "Pa": 3.63}, "method": "Learned potentials made this structure. NEP89 quenched the two films, and PET-MAD relaxed them, and then, with every mass set to 25 u, melted the middle of the stack at 5000 K, held it at 3200 K for 4.5 ps, cooled it to 1400 K in 9 ps and then to 100 K, and relaxed it. r²SCAN at 500 eV (PAW, Γ point, dipole correction) then relaxed it for up to 12 steps, towards 0.12 eV/Å. Atoms tagged 0 stayed where the potentials put them, and those tagged 2 moved as one body. The undoped stacks' and crystalline oxides' values were calculated beforehand in the DFT code, with the same PAW files. A threshold shift is the vacuum step of a blank, which is the same stack with a layer of HfO₂, less this stack's.", "check_against_measurements": "This method missed its check: for six elements, differences between mean shifts were 0.32 V off, where 0.25 was allowed and predicting no change gives 0.44. That supports a large change's direction, and not its size. The other quantities are unchecked. No measured shift was compared for Lu. No measured shift was compared for Pa.", "limits": "There is no silicon channel, gate metal or fixed charge, and the layer was put at the interface by hand. The potentials have no explicit long-range electrostatics. PET-MAD's energies favour large dipoles more than r²SCAN's do, so it probably exaggerates differences between layers. The slab's free faces can set its gap. The melt's height is fixed by an assumed volume for each oxide, which the added thickness mostly repeats.", "note": "This is one small glass. Its step scatters from glass to glass by 0.6 to 1.2 V, depending on the layer, so only the mean of many is a prediction. A state's shares are as the DFT code divides it among the atoms, and another division would give other shares.", "zero_of_the_shifts": "The blank only adds HfO₂ to HfO₂, which should shift nothing, yet its vacuum step lies 0.26 ± 0.05 V from that of the stack with no layer, for an unknown cause. So the zero of these shifts is unsure by about that much, and those from the blank were mostly more negative than the measured ones.", "threshold_shift_of_all_cells_V": {"mean": 0.011, "standard_error": 0.061, "cells": 128, "mean_from_the_stack_with_no_layer": 0.276}, "r2SCAN": {"vacuum_step_hafnia_less_silica_eV": -0.175, "slab_gap_eV": 2.754, "highest_filled_state_shares": {"O": 0.95, "Si": 0.0, "Hf": 0.05, "Pa": 0.0, "Lu": 0.0}, "lowest_empty_state_shares": {"O": 0.11, "Si": 0.0, "Hf": 0.0, "Pa": 0.88, "Lu": 0.0}, "threshold_shift_V": -1.418, "largest_force_left_eV_per_angstrom": 0.093, "dopants": {"Lu": {"effective_coordination_number": 5.3, "oxygen_bond_angstrom": 2.182, "share_of_its_oxygens_on_Si": 0.3, "share_of_its_oxygens_on_Hf": 0.5}, "Pa": {"effective_coordination_number": 4.51, "oxygen_bond_angstrom": 2.133, "share_of_its_oxygens_on_Si": 0.2, "share_of_its_oxygens_on_Hf": 0.5}}, "Si_O_Si_bridges": 43, "oxygens_on_one_Si": 10, "O_O_bonds": 0}, "structure_from_the_learned_potentials": {"cell_angstrom": [10.5, 10.5, 30.0], "elements": "O O O Si O O Si O O Si Si Si O O Si Si O Si O Si O Si Si Si O O Si O Si O O O Si Si O O Si O O Si O O Si O O O O O O O O O O Si O Si Si O O Si O O O O O O O O Si O O O O O O O Hf Hf Hf Hf Hf Hf O Hf O Hf O O O O Hf O Hf O O O Hf O O Hf O O O O O O Hf Hf O O O O Hf Hf O O O O O O O O O O Hf O O O O O Hf Hf Hf Hf O Hf O Hf O O O O O Hf O Pa O O O Lu Pa Lu O O O Lu Pa O O O O Pa O O O Lu O O", "tags": "100100001000001110111101111100100010100001000010111100110001100001110101211222212111111212221122221122111111212121212111212221212211222212121221111111111111111111111111", "positions_angstrom": [[1.797, 5.665, 11.578], [1.394, 6.51, 7.738], [8.62, 4.161, 5.48], [9.084, 6.582, 10.53], [8.257, 10.079, 9.02], [5.277, 7.773, 5.952], [3.845, 8.242, 6.52], [9.301, 0.424, 6.919], [5.138, 8.364, 10.427], [4.896, 7.31, 9.231], [1.675, 0.043, 9.106], [8.517, 4.153, 8.608], [9.757, 8.275, 7.652], [2.667, 0.768, 8.069], [8.238, 9.651, 10.589], [6.999, 1.82, 11.325], [5.739, 2.241, 12.275], [6.628, 7.547, 6.806], [4.121, 6.031, 9.955], [2.696, 0.232, 12.133], [4.056, 2.278, 10.228], [7.982, 8.247, 17.282], [4.367, 3.67, 6.523], [4.755, 8.352, 12.015], [9.47, 9.866, 11.583], [1.647, 10.452, 13.314], [9.214, 3.205, 13.204], [9.632, 6.336, 12.066], [2.022, 5.938, 6.355], [6.277, 7.185, 8.373], [8.076, 7.922, 10.698], [3.202, 4.806, 6.389], [3.911, 0.792, 7.058], [8.727, 9.536, 7.57], [6.579, 2.46, 9.853], [3.847, 7.892, 8.124], [0.525, 5.494, 12.62], [3.892, 2.138, 6.1], [4.679, 3.568, 8.112], [0.535, 7.675, 8.458], [0.061, 2.708, 6.649], [8.349, 2.422, 11.995], [7.195, 4.681, 6.151], [7.486, 8.92, 6.738], [1.434, 8.998, 8.702], [0.747, 5.16, 5.638], [9.4, 8.291, 16.522], [3.81, 9.864, 6.278], [10.426, 7.038, 9.788], [7.08, 0.182, 11.166], [6.088, 8.288, 12.895], [3.185, 1.744, 12.53], [7.202, 4.192, 7.689], [10.064, 4.243, 6.3], [10.498, 3.963, 12.498], [3.427, 5.73, 11.439], [5.148, 2.332, 9.041], [7.341, 6.294, 6.09], [0.371, 0.977, 8.905], [4.25, 2.701, 11.789], [2.116, 0.106, 10.644], [2.702, 7.331, 5.766], [9.688, 4.899, 7.751], [8.979, 2.593, 8.725], [5.714, 4.137, 5.673], [4.002, 4.291, 11.967], [1.987, 2.397, 15.263], [8.426, 5.201, 9.913], [9.943, 1.676, 7.773], [3.901, 7.0, 12.335], [5.21, 1.019, 8.054], [3.942, 9.714, 12.317], [9.943, 0.746, 24.52], [6.696, 8.909, 16.52], [8.696, 1.394, 19.298], [1.194, 3.14, 22.504], [2.947, 4.557, 22.985], [1.194, 1.894, 24.092], [8.2, 7.139, 24.095], [9.94, 5.256, 19.04], [6.446, 4.558, 22.984], [7.549, 2.445, 18.21], [0.901, 1.126, 19.746], [8.103, 8.402, 20.49], [10.254, 4.345, 20.809], [2.731, 0.188, 19.186], [6.551, 7.063, 20.405], [8.205, 8.388, 22.512], [10.138, 5.481, 16.7], [1.196, 5.667, 22.704], [9.947, 9.803, 22.998], [1.198, 8.389, 22.511], [1.288, 2.998, 20.402], [4.605, 4.514, 18.903], [9.95, 8.435, 24.474], [2.945, 8.437, 24.468], [8.195, 1.892, 24.09], [2.944, 3.19, 24.46], [4.784, 1.682, 15.129], [6.392, 5.548, 19.116], [9.944, 3.188, 24.465], [4.695, 0.419, 22.701], [9.926, 9.49, 20.78], [6.406, 9.528, 20.876], [0.133, 0.896, 17.028], [3.187, 1.84, 20.223], [4.715, 8.288, 20.323], [3.054, 5.823, 18.459], [4.697, 5.671, 22.696], [4.544, 9.623, 15.267], [6.443, 3.188, 24.456], [6.285, 4.423, 20.838], [2.944, 9.805, 22.994], [6.25, 0.154, 15.303], [2.95, 5.994, 24.513], [6.708, 1.252, 16.827], [8.198, 0.415, 22.705], [0.677, 3.648, 18.552], [2.998, 7.077, 20.26], [4.311, 9.438, 18.672], [2.945, 0.749, 24.516], [9.652, 6.984, 20.193], [1.193, 0.417, 22.707], [4.693, 3.145, 22.501], [6.445, 9.806, 22.993], [4.893, 6.922, 18.523], [6.447, 5.995, 24.512], [2.853, 4.296, 20.784], [8.201, 3.14, 22.503], [8.198, 5.668, 22.701], [10.018, 0.058, 18.767], [4.664, 3.214, 20.448], [4.694, 1.895, 24.086], [4.698, 7.141, 24.091], [9.946, 5.993, 24.517], [9.947, 4.555, 22.989], [5.673, 2.224, 18.995], [1.197, 7.14, 24.096], [1.719, 9.059, 15.763], [6.448, 8.437, 24.465], [2.978, 9.557, 20.884], [4.696, 8.393, 22.509], [6.443, 0.748, 24.514], [1.096, 7.938, 20.328], [2.914, 6.888, 16.756], [4.511, 2.817, 16.948], [1.227, 9.214, 18.782], [8.087, 4.418, 18.751], [1.109, 6.448, 18.747], [10.022, 0.029, 13.495], [0.409, 2.898, 16.31], [2.83, 0.404, 15.208], [8.876, 3.011, 16.693], [6.199, 4.131, 16.853], [7.637, 6.733, 17.77], [4.546, 8.305, 16.902], [0.79, 7.311, 15.96], [7.86, 10.136, 14.163], [9.877, 2.046, 14.148], [8.389, 4.229, 14.09], [2.889, 4.172, 17.139], [8.107, 7.971, 13.518], [10.044, 8.386, 14.019], [3.195, 1.094, 17.37], [0.872, 5.986, 14.108], [8.04, 4.999, 16.023], [7.476, 6.727, 14.891], [8.323, 9.191, 18.595]]}, "structure_after_r2SCAN": {"cell_angstrom": [10.5, 10.5, 30.0], "elements": "O O O Si O O Si O O Si Si Si O O Si Si O Si O Si O Si Si Si O O Si O Si O O O Si Si O O Si O O Si O O Si O O O O O O O O O O Si O Si Si O O Si O O O O O O O O Si O O O O O O O Hf Hf Hf Hf Hf Hf O Hf O Hf O O O O Hf O Hf O O O Hf O O Hf O O O O O O Hf Hf O O O O Hf Hf O O O O O O O O O O Hf O O O O O Hf Hf Hf Hf O Hf O Hf O O O O O Hf O Pa O O O Lu Pa Lu O O O Lu Pa O O O O Pa O O O Lu O O", "tags": "100100001000001110111101111100100010100001000010111100110001100001110101211222212111111212221122221122111111212121212111212221212211222212121221111111111111111111111111", "positions_angstrom": [[1.773, 5.565, 11.458], [1.394, 6.51, 7.738], [8.62, 4.161, 5.48], [9.068, 6.56, 10.502], [8.257, 10.079, 9.02], [5.277, 7.773, 5.952], [3.845, 8.242, 6.52], [9.301, 0.424, 6.919], [5.133, 8.338, 10.447], [4.896, 7.31, 9.231], [1.675, 0.043, 9.106], [8.517, 4.153, 8.608], [9.757, 8.275, 7.652], [2.667, 0.768, 8.069], [8.199, 9.603, 10.586], [6.949, 1.728, 11.288], [5.707, 2.197, 12.241], [6.628, 7.547, 6.806], [4.136, 6.011, 9.931], [2.688, 0.204, 12.131], [4.038, 2.276, 10.204], [7.87, 7.77, 17.166], [4.367, 3.67, 6.523], [4.724, 8.314, 12.031], [9.448, 9.807, 11.555], [1.634, 10.282, 13.263], [9.228, 3.017, 13.064], [9.622, 6.232, 12.012], [2.022, 5.938, 6.355], [6.277, 7.185, 8.373], [8.042, 7.87, 10.688], [3.202, 4.806, 6.389], [3.911, 0.792, 7.058], [8.727, 9.536, 7.57], [6.575, 2.422, 9.835], [3.847, 7.892, 8.124], [0.498, 5.333, 12.484], [3.892, 2.138, 6.1], [4.679, 3.568, 8.112], [0.535, 7.675, 8.458], [0.061, 2.708, 6.649], [8.348, 2.253, 11.886], [7.195, 4.681, 6.151], [7.486, 8.92, 6.738], [1.434, 8.998, 8.702], [0.747, 5.16, 5.638], [9.334, 7.833, 16.49], [3.81, 9.864, 6.278], [10.41, 7.025, 9.773], [6.998, 0.09, 11.14], [6.036, 8.212, 12.949], [3.121, 1.733, 12.488], [7.202, 4.192, 7.689], [10.064, 4.243, 6.3], [10.457, 3.815, 12.299], [3.405, 5.691, 11.39], [5.148, 2.332, 9.041], [7.341, 6.294, 6.09], [0.371, 0.977, 8.905], [4.215, 2.672, 11.771], [2.132, 0.074, 10.633], [2.702, 7.331, 5.766], [9.688, 4.899, 7.751], [8.979, 2.593, 8.725], [5.714, 4.137, 5.673], [3.999, 4.273, 11.959], [1.94, 1.92, 15.239], [8.392, 5.19, 9.896], [9.943, 1.676, 7.773], [3.804, 6.987, 12.297], [5.21, 1.019, 8.054], [3.969, 9.716, 12.322], [9.82, 0.16, 24.399], [6.636, 8.445, 16.333], [8.632, 0.883, 19.099], [1.071, 2.553, 22.384], [2.823, 3.97, 22.865], [1.07, 1.308, 23.971], [8.076, 6.552, 23.974], [9.851, 4.736, 18.999], [6.323, 3.971, 22.864], [7.489, 1.966, 18.045], [0.8, 0.589, 19.561], [7.991, 7.872, 20.376], [10.139, 3.769, 20.706], [2.639, -0.355, 19.073], [6.463, 6.518, 20.232], [8.082, 7.802, 22.392], [10.095, 5.009, 16.539], [1.072, 5.081, 22.584], [9.823, 9.216, 22.877], [1.074, 7.802, 22.391], [1.19, 2.423, 20.305], [4.444, 3.951, 18.764], [9.826, 7.848, 24.354], [2.822, 7.85, 24.347], [8.072, 1.305, 23.969], [2.82, 2.603, 24.34], [4.675, 1.22, 15.045], [6.259, 4.984, 18.964], [9.821, 2.601, 24.345], [4.571, -0.168, 22.581], [9.828, 8.951, 20.631], [6.274, 8.967, 20.755], [0.054, 0.44, 16.841], [3.086, 1.271, 20.143], [4.618, 7.725, 20.206], [2.922, 5.306, 18.39], [4.574, 5.085, 22.576], [4.435, 9.148, 15.211], [6.32, 2.602, 24.335], [6.148, 3.88, 20.693], [2.82, 9.218, 22.874], [6.139, -0.288, 15.168], [2.827, 5.408, 24.393], [6.665, 0.792, 16.655], [8.074, -0.172, 22.585], [0.628, 3.164, 18.47], [2.879, 6.529, 20.15], [4.21, 8.887, 18.551], [2.822, 0.162, 24.396], [9.537, 6.447, 20.1], [1.07, -0.17, 22.586], [4.569, 2.558, 22.381], [6.321, 9.219, 22.873], [4.762, 6.366, 18.411], [6.324, 5.408, 24.392], [2.744, 3.734, 20.66], [8.078, 2.553, 22.383], [8.074, 5.081, 22.581], [9.93, -0.472, 18.552], [4.554, 2.653, 20.324], [4.57, 1.308, 23.965], [4.575, 6.554, 23.971], [9.822, 5.406, 24.397], [9.823, 3.968, 22.869], [5.586, 1.756, 18.804], [1.074, 6.553, 23.976], [1.673, 8.58, 15.719], [6.325, 7.85, 24.345], [2.835, 8.985, 20.751], [4.573, 7.807, 22.389], [6.319, 0.162, 24.394], [0.98, 7.441, 20.21], [2.788, 6.39, 16.682], [4.399, 2.382, 16.83], [1.128, 8.692, 18.625], [8.011, 3.94, 18.652], [0.981, 5.96, 18.624], [9.994, -0.179, 13.508], [0.385, 2.507, 16.265], [2.72, -0.098, 15.234], [8.819, 2.598, 16.555], [6.131, 3.691, 16.784], [7.481, 6.25, 17.59], [4.461, 7.771, 16.778], [0.723, 6.856, 15.915], [7.863, 9.861, 14.113], [9.939, 1.886, 14.001], [8.344, 3.976, 13.953], [2.754, 3.691, 16.987], [8.068, 7.715, 13.533], [9.969, 8.156, 13.994], [3.142, 0.639, 17.317], [0.865, 5.736, 13.989], [7.964, 4.586, 15.934], [7.463, 6.342, 14.769], [8.166, 8.699, 18.491]]}, "run_times": ["melt and quench of 2 cells with the learned potential PET-MAD, 64 runs (168 atoms): 2,762 to 5,632 s each on 4 vCPUs (AMD EPYC, Intel Xeon).", "r²SCAN relaxation, 128 runs (168 atoms): 359 to 2,607 s each on 16 vCPUs (AMD EPYC, Intel Xeon).", "HSE06 single point, 4 runs (168 atoms): 468 to 1,078 s each on 16 vCPUs (AMD EPYC, Intel Xeon)."]}